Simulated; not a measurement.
{"formula": "LiAlO2", "space_group": "P4_12_12", "property": "orbital make-up of the electronic states", "method": {"name": "r²SCAN, with Löwdin's projections of the states", "program": "our DFT code", "known_error": "In our tests on 61 crystals, our DFT code and VASP agreed within 0.05 eV on a centre and 1 point on a share nine times in ten, but another choice of orbitals often changes a share by 10 to 60% of itself, and typically moves a centre by 0.1 eV, or by 0.3 for an early metal's d and 0.7 for a metal's p."}, "notes": ["Our DFT code projects the states on free atoms' orbitals, made orthogonal by Löwdin's method, and our own script averages over energy, so counts and shares are approximate.", "A shell's centre is the mean energy of the middle 80% of its filled states, over all its element's atoms, and its marks are the means around their 10% and 90% points. Its count includes its share of the bonds, so a formally empty shell has one too.", "What a shell has below the lowest energy that is counted, as in the 2s bands of N, O and F, is left out, so its count can be short.", "Energies are from the valence-band top, and states are counted down to −12 eV. A shell may have gaps between its marks, so its centre is a mean and needn't be a level. Weight in a distant band can pull a mark far out, and the centre too.", "The shares of the highest filled and the lowest empty state are means over any states that are degenerate with them. Those within 0.3 eV can differ, since a flatter band nearby can outweigh that state.", "The remaining notes are on the crystal's structure and ground state.", "A real form can lie above another if it is made at high pressure or temperature. DFT can also misrank two forms, as r²SCAN puts rutile above anatase, and hcp Co above bcc.", "The gap in r²SCAN is typically 20 to 30% too narrow, by our tests."], "caution": "Some of these results are doubtful; see the notes after them.", "structure": {"cell": {"a": 5.161, "c": 6.244}, "sites": [["Li", "4a", 0.1864, 0.1864, 0], ["Al", "4a", 0.8245, 0.8245, 0], ["O", "8b", 0.1646, 0.792, 0.9786]], "relaxed_in": "r²SCAN", "starting_structure": "a measured one from the Crystallography Open Database"}, "values": {"filled_shells": {"Al 3p": {"electrons_per_atom": 0.7, "centre_eV": -2.91, "lower_mark_eV": -4.1, "upper_mark_eV": -1.4}, "O 2p": {"electrons_per_atom": 5.3, "centre_eV": -1.84, "lower_mark_eV": -4.0, "upper_mark_eV": -0.5}}, "shares_within_0.3_eV_of_the_valence_band_top_percent": {"O 2p": 98, "Al 3p": 1, "the rest": 2}, "shares_within_0.3_eV_of_the_conduction_band_bottom_percent": {"O 2p": 3, "Al 3p": 2, "the rest": 95}, "shares_of_the_highest_filled_state_percent": {"O 2p": 98, "the rest": 1}, "shares_of_the_lowest_empty_state_percent": {"O 2p": 1, "Al 3p": 1, "the rest": 98}}, "ground_state": {"method": "r²SCAN", "program": "our DFT code", "energy_above_hull_meV_per_atom": 11, "magnetic_order": "none"}, "notes_on_the_results": {"notes": ["The rest of the states lies in shells that aren't named, such as most elements' outer s, or in no orbital, as between the atoms. At the conduction-band bottom it is so large that the named shells are a poor description. Most metals' empty p shells aren't projected on, so their neighbours' counts and shares take in part of that weight.", "The remaining notes are on the crystal's structure and ground state.", "The crystal lies 11 meV per atom above another structure of this formula, a measured one (COD 9009880) in space group R-3m."]}, "run_times": {"this_property": ["Our DFT code, r²SCAN single point with density of states (16 atoms, 100 k-points, 1,089-point k-mesh for the density of states): 14 s on 16 vCPUs (AMD EPYC)."]}}